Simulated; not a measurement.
{"formula": "Mn2ZnN", "space_group": "C2/m", "property": "plasma frequency and Fermi velocity", "method": {"name": "r²SCAN", "program": "The DFT code and BoltzTraP2 26.3.1", "known_error": "In our tests on 28 metals, its plasma frequencies missed the measured ones by 13% in the median and were mostly too high, most of all in the magnets Fe and FeSn, at 1.7 and 2.6 times the measured."}, "notes": ["BoltzTraP2 interpolated the bands from 1474 irreducible k-points. The sums over the Fermi surface are at 300 K, without spin–orbit coupling. The plasma frequency is Drude's, unscreened. All electrons are taken to have one mean free path λ, which isn't calculated. Correlations that make electrons heavier are left out.", "These are the figures of the magnetic order that is given, and can change much with that order.", "The remaining notes are on the crystal's structure and ground state.", "r²SCAN can give a metal moments that are too large, or that the real one lacks, and can choose the wrong order.", "r²SCAN's large moments on Mn made several metals' volumes over 5% too large in our tests."], "caution": "The crystal's structure or ground state is in some doubt; see the notes after the results.", "values": {"plasma_frequency_eV": 3.63, "rms_fermi_velocity_1e5_m_per_s": 5.54, "resistivity_times_mean_free_path_1e-16_ohm_m2": 21.9, "lowest_plasma_frequency_eV": 2.3, "highest_plasma_frequency_eV": 4.33, "resistivity_times_mean_free_path_along_best_axis_1e-16_ohm_m2": 16.6, "resistivity_times_mean_free_path_along_worst_axis_1e-16_ohm_m2": 45.0}, "structure": {"cell": {"a": 4.843, "b": 2.997, "c": 6.767, "beta": 104.31}, "sites": [["Mn", "4i", 0.2275, 0, 0.6761], ["Zn", "2a", 0, 0, 0], ["N", "2d", 0, 0.5, 0.5]], "relaxed_in": "r²SCAN", "starting_structure": "a calculated one from the Alexandria database"}, "ground_state": {"method": "r²SCAN", "program": "dft", "energy_above_hull_meV_per_atom": 24, "magnetic_order": "antiferromagnetic"}, "notes_on_the_results": {"notes": ["The plasma frequency is 4.33 eV at 3° from a, 3.93 along b and 2.30 at 3° from the normal to the ab plane, with a root mean square of 3.63. On their own k-mesh, these sums have 0.20 states per eV and atom at the Fermi level.", "The resistivity times λ is 16.6 × 10⁻¹⁶ Ω m² at 2° from a, 18.4 along b and 45.0 at 2° from the normal to the ab plane, with a harmonic mean of 21.9.", "The remaining notes are on the crystal's structure and ground state.", "The crystal's relaxation began in space group R-3m with 4 atoms in the primitive cell, and didn't keep that symmetry.", "Another structure of this formula, one from OQMD in space group Cmcm, lies 7 meV per atom below the crystal."]}, "run_times": {"this_property": ["r²SCAN single point with band energies, 6 runs (8 atoms, 968 k-points, spin-polarised): from 17 s (bands at 568 k-points) to 23 s (bands at 737 k-points) on 16 vCPUs (AMD EPYC), summing to 2.1 min.", "BoltzTraP2, band interpolation and Boltzmann transport, 3 runs (8 atoms): from 4 s (4 bands, 216 irreducible k-points) to 12 s (6 bands, 1,474 irreducible k-points) on 4 vCPUs (AMD EPYC), summing to 20 s.", "Together these used 34 vCPU-minutes."]}}